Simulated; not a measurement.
{"material": "P6₃/mmc Ti₂AlC(0001) on P6/mmm CoSn(0001)", "family": "joints between two conductors", "design": {"substrate": "CoSn", "film": "Ti2AlC", "fit": 1}, "method": "One abrupt interface between two stoichiometric slabs in vacuum, at 0 K, with the film strained to the substrate. Indices are on the axes of each space group's standard setting. Each crystal was relaxed beforehand in r²SCAN+rVV10 in VASP. The learned potential PET-MAD ranked its faces and endings, and with D3 chose the arrangement, and but for magnetic metals and some other magnets set the film's thinning and inner displacements and each slab's far face, which DFT holds as they are. r²SCAN+rVV10 in our DFT code (PAW, 480 eV, dipole correction) relaxed up to 6 Å on each side of the interface, and the same atoms of each slab alone, for up to three pairs of endings. The values are those of the pair with the highest work of separation less the cost of its two cuts, which is the potential's less what the bare slabs gain in DFT.", "check_against_measurements": {"summary": "The works were compared with published values for 30 pairs. The 6 pairs of solid elements, whose values rest on estimated surface energies, were 0.27 J/m² off (root mean square), but the 24 of a metal on a carbide, nitride or boride, mostly measured as liquid drops and then raised by 28% (the median by which the solid metals' calculated surface energies exceed their liquids' measured surface tensions), were 1.3 J/m² too high on average, and their differences hardly beat predicting none (1.15 against 1.26 J/m²). The work functions of 41 faces, nearly all of elements, were 0.31 eV off, and 0.11 eV too low on average. Works between other compounds, and the distance, are unchecked. About a fifth of the library was added after this comparison: most of its magnets, ordered alloys and semimetals, every crystal of over 24 atoms, and those with Pr, Nd or a noble gas.", "properties": {"work of separation": {"bar": "missed, with an error in a change of 1.18 J/m², against a bar of 0.45 and 1.44 for predicting no change", "least_change_taken_as_resolved": "1.45 J/m²"}, "contact potential": {"bar": "missed, with an error in a change of 0.41 eV, against a bar of 0.30 and 0.82 for predicting no change", "least_change_taken_as_resolved": "0.45 eV"}}}, "warnings": ["CoSn is taken to have no magnetic order, and so has no spin here, whether or not r²SCAN would give it a moment.", "Nothing tests how far the two crystals would react in time, or whether this interface could be grown. Other faces, endings or oxygen contents can give very different values."], "substrate": {"formula": "CoSn", "space_group": "P6/mmm", "lattice_lengths_A": [5.231, 5.231, 4.174], "face": "(0001)", "cells_in_the_ending": 1, "outer_planes_before_relaxing": "Co₃Sn, Sn₂ at 2.1 Å", "on_the_relaxed_bare_face": "each element's outermost atom lies at a depth of 0.0 Å for Sn and 0.3 Å for Co", "bare_work_function_eV": 4.74}, "film": {"formula": "Ti2AlC", "space_group": "P6_3/mmc", "lattice_lengths_A": [3.052, 3.052, 13.682], "face": "(0001)", "cells_in_the_ending": 1, "outer_planes_before_relaxing": "Ti, C at 1.1 Å, Ti at 2.3 Å", "on_the_relaxed_bare_face": "each element's outermost atom lies at a depth of 0.0 Å for Ti, 1.1 Å for C and 4.6 Å for Al", "note": "The lattice lengths are the unstrained crystal's, and the bare levels the strained film's.", "bare_work_function_eV": 4.81}, "fit": "3 cells of Ti₂AlC(0001) on 1 of CoSn(0001), with [01-10] along [11-20], in 23.7 Å² and 42 atoms; the film is strained by −1.1% and −1.1% in the plane and +0.6% along its normal", "values": {"work_of_separation_J_per_m2": 4.84, "shortest_distance_across_A": 2.5, "contact_potential_eV": 0.06}, "standard_errors": {}, "definitions": {"work_of_separation_J_per_m2": "The energy to part the interface into two relaxed slabs, with the film still strained.", "shortest_distance_across_A": "The shortest distance between an atom of the substrate and one of the film.", "contact_potential_eV": "The film's work function less the substrate's, on the bare faces that join."}, "search": ["the learned potential PET-MAD, with D3's dispersion, relaxed 48 placings of 6 pairs of endings, and has a work of separation of 5.27 J/m² for this one", "CoSn ends, before relaxing and in one cell of its face, in Co₃Sn, Sn₂ at 2.1 Å", "Ti₂AlC ends, before relaxing and in one cell of its face, in Ti, C at 1.1 Å, Ti at 2.3 Å"], "other_endings": ["in the same DFT with Ti₂AlC ending in Al, Ti at 2.3 Å, which ranks 1.32 J/m² behind: contact potential −0.50 eV and work of separation 3.52 J/m², with a bare work function of 4.24 eV for Ti₂AlC and Al–Co nearest across (its joined cell's furthest atom, of Al, moved 0.49 Å)"], "bonding": "shortest distance across 2.50 Å (Ti–Co, the film's atom first); contacts within 1.17 times their covalent radii and 0.7 Å of both atoms' shortest: Ti–Co 25.3 per nm² at 2.50–2.51 Å, Ti–Sn 4.2 per nm² at 2.79 Å", "structure": {"cell_A": [[5.231, 0.0, 0.0], [-2.615, 4.53, 0.0], [0.0, 0.0, 38.4]], "symbols": "Sn Sn Co Co Co Sn Sn Sn Co Co Co Sn Sn Sn Co Co Co Sn Al Ti C Ti Al Ti C Ti Al Ti C Ti Al Ti C Ti Al Ti C Ti Al Ti C Ti", "substrate_atoms": 18, "positions_from_the_learned_potential_A": [[-0.0, 3.02, 7.22], [2.62, 1.51, 7.22], [-1.31, 2.27, 9.36], [2.61, 0.0, 9.36], [1.31, 2.26, 9.36], [2.61, 4.53, 9.32], [0.0, 3.02, 11.44], [2.62, 1.51, 11.44], [-1.31, 2.27, 13.51], [2.62, 0.0, 13.51], [1.31, 2.26, 13.51], [-2.61, 4.53, 13.71], [0.0, 3.02, 15.58], [2.62, 1.51, 15.58], [3.9, 2.3, 17.73], [2.66, 0.0, 17.74], [1.29, 2.23, 17.74], [-2.61, 4.53, 16.98], [-1.73, 3.02, 31.18], [0.01, 0.01, 28.93], [1.75, 0.0, 27.76], [-1.74, 3.03, 26.61], [0.01, 0.01, 24.35], [-1.73, 3.02, 22.09], [1.74, 0.0, 20.94], [0.01, 0.01, 19.76], [3.5, 0.0, 31.18], [2.62, 1.52, 28.93], [-0.86, 1.51, 27.76], [3.5, 0.01, 26.61], [2.62, 1.52, 24.35], [3.49, 0.0, 22.09], [-0.86, 1.5, 20.94], [2.62, 1.51, 19.74], [0.89, 1.52, 31.18], [0.01, 3.03, 28.93], [1.75, 3.02, 27.76], [0.88, 1.52, 26.61], [0.01, 3.03, 24.35], [0.88, 1.52, 22.09], [1.76, 3.04, 20.94], [0.01, 3.03, 19.74]], "relaxed_positions_A": [[-0.0, 3.02, 7.22], [2.62, 1.51, 7.22], [-1.31, 2.27, 9.36], [2.61, 0.0, 9.36], [1.31, 2.26, 9.36], [2.61, 4.53, 9.32], [0.0, 3.02, 11.44], [2.62, 1.51, 11.44], [-1.31, 2.27, 13.5], [2.62, 0.0, 13.5], [1.31, 2.26, 13.5], [-2.61, 4.53, 13.71], [0.0, 3.02, 15.58], [2.61, 1.51, 15.58], [3.91, 2.29, 17.76], [2.64, 0.0, 17.76], [1.3, 2.25, 17.75], [-2.62, 4.53, 16.99], [-1.73, 3.02, 31.22], [0.01, 0.0, 28.98], [1.75, 0.0, 27.81], [-1.74, 3.02, 26.65], [0.01, 0.01, 24.4], [-1.73, 3.02, 22.12], [1.74, 0.01, 20.98], [0.01, 0.01, 19.78], [3.5, 0.0, 31.22], [2.62, 1.51, 28.98], [-0.86, 1.51, 27.81], [3.49, 0.0, 26.65], [2.62, 1.52, 24.4], [3.49, 0.01, 22.12], [-0.86, 1.51, 20.98], [2.62, 1.52, 19.75], [0.89, 1.51, 31.22], [0.01, 3.02, 28.98], [1.75, 3.02, 27.81], [0.88, 1.51, 26.65], [0.01, 3.03, 24.4], [0.88, 1.52, 22.12], [1.76, 3.04, 20.98], [0.01, 3.03, 19.75]], "largest_force_eV_per_A": 0.017}, "run_times": ["structure search with the learned potential PET-MAD and D3 (42 atoms): 121 s on 16 vCPUs (AMD EPYC).", "r²SCAN+rVV10 relaxation of a slab in our DFT code, 5 runs (18 to 42 atoms): 18 to 76 s each on 16 vCPUs (AMD EPYC, Intel Xeon).", "r²SCAN+rVV10 single point of a slab in our DFT code, 5 runs (18 to 42 atoms): 21 to 97 s each on 16 vCPUs (AMD EPYC, Intel Xeon)."]}